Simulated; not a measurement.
{"kind": "the pinning of a ferroelectric domain wall by a point defect", "material": "HfO₂", "phase": "the polar orthorhombic phase (Pca2₁), with its long axis a, its polar and spacer layers of oxygen stacked along b, and its polar axis c. Its non-polar parent is taken as the cubic fluorite", "condition": "on its own relaxed lattice", "wall": "180° wall on (010), with the tetragonal pattern kept and the polar layers in register", "domains": "B is A under the operation (−a,b,−c) about a cation's site of the cubic fluorite. The tetragonal pattern is the oxygen columns' alternating shift along a.", "route": "As the wall moves, each oxygen stays within its own tetrahedron of cations.", "defect": "a vacancy of O, with a charge of +2", "site": "at (0.25, 0.75, 0.25) of the non-polar parent's cell. The oxygen's site has 3 cation neighbours in A and 3 in B", "method": "Plane-wave PAW DFT at 0 K, with no applied field and no zero-point energy, in our DFT code, whose builds are named with the runs below. The main method is r²SCAN+rVV10, on whose forces the structures were relaxed. The periodic cell has 432 sites and two walls, and is 45 Å long. Its vectors are held at the clean cell's, midway through a step. The defect repeats every 10.5 Å along the wall, one to 106 Å², and every energy is for that area. A uniform background balances its charge, with no correction. Its images make a charged sheet, whose field can attract a wall that is more polarisable than a domain. One wall was put at 4 places, 5.0 Å apart. At each, the defect began on its own site, wherever the switching had carried that, and its diffusion wasn't searched. Deep in a domain the defect lies 12.6 Å or more from either wall. Each time DFT relaxed it, the learned potential PET-MAD then relaxed 11 shaken copies, and DFT tried the lowest other forms that it found, and those from the wall's other places, if any. PET-MAD also relaxed up to 22 starts each time with one nearby oxygen moved by about 1 Å. DFT tried up to three low forms from those, and any like forms from the other places, short of a hop, which lowered none of the structures. Switching carries the defect along, and a wall that leaves it behind wasn't calculated. A wall's stated distance leaves out any slide or lean of under a fifth of a step. At its lowest place, the host's moves and any empty site count from a clean cell whose wall lies only about there, which can shift them by 0.1 Å or more. A climbing elastic band joins each place to the next. It began on the clean wall's path, and on another too where PET-MAD found a lower one from other orders of the moving rows. The values in r²SCAN, PBEsol, LDA and HSE06 are single points on the main method's structures, stretched to each one's own lattice, which tend to agree better than separate relaxations would. At this wall the LDA can favour the form halfway through a step, where it usually has no point. So its barriers, which count from a band's ends, can lie far under its highest climbs, as they did by 21 to 69% in three alloys that are rich in Zr. Our DFT code's energies are on a shifted 2×2×1 k-mesh, at a cutoff of 540 eV (510 in HSE06). Its search for lower electronic states was on for each of those points, which were closed shells, without spin.", "numerical_checks": "For 55 cases in AlN, GaN and ZnO, a cell of 1.5 or 2 times the area, with longer columns, changed 54 bindings by 0.012 eV on average (7% of their mean size, and 0.15 eV at most, though some under 0.04 eV rose by half or more), and one by 0.22 eV, or 46% (GaN's N vacancy with a charge of +3, which took another form in the wider cell). But the barrier through the defect, less the clean wall's, fell in 46 of the 47 that have one, on average by about 100% of its mean size, and in nine enough to change its sign. For three defects in PbTiO₃, at 2.25 times the area, those two changes were 27% and 87%. For six at HfO₂'s Pbca wall, at twice the area, they were 7% and 104%, and for a charged vacancy the second changed sign. At another of HfO₂'s (010) walls three bindings fell by 8 to 38%, most for a charged vacancy that had held the wall partway through a step. So barriers, and such bindings, hold only for the cell that is named. Other walls of fluorites, and the niobates, hadn't been compared so. In 16 cases VASP's bindings on the same structures differed by 4% on average. Three times as many shaken copies changed none of 15 defects in AlN, HfO₂ and PbTiO₃ by over 1 meV, but shakes can miss a lower form altogether. Only fluorites can have had such starts, and the method says if they did. ", "series": ["The 180° wall on (010), with the tetragonal pattern kept and the polar layers in register, moving so that each oxygen stays within its own tetrahedron of cations, in HfO₂, on its own relaxed lattice, with a defect at (0.25, 0.75, 0.25) of the non-polar parent's cell, in a supercell of 432 sites, changing the defect", "The 180° wall on (010), with the tetragonal pattern kept and the polar layers in register, moving so that each oxygen stays within its own tetrahedron of cations, in HfO₂, with a vacancy of O, with a charge of +2, at (0.25, 0.75, 0.25) of the non-polar parent's cell, changing the cell's width", "The 180° wall on (010), with the tetragonal pattern kept and the polar layers in register, moving so that each oxygen stays within its own tetrahedron of cations, with a vacancy of O, with a charge of +2, at (0.25, 0.75, 0.25) of the non-polar parent's cell, in a supercell of 432 sites, changing the crystal"], "lab_check": "No measured wall energy, barrier or binding energy was found for HfO₂ or ZrO₂, so these values are unchecked. Of the first twelve 180° walls calculated in Hf₀.₅Zr₀.₅O₂, the main method's lowest is the one that is locally Pbca, which is the one that has been imaged (PMC8814215). That is a weak test, since earlier calculations agree. A preprint's line scans find more La at two of HfO₂'s walls than in the domains (arXiv:2603.15041), and our mark, set beforehand, was that La paired with a vacancy binds by over 0.05 eV at more than half of the walls. It does so at four of the six that were calculated, one of them by only 0.07 eV, and the other two give no binding, since the vacancy hops. That too is weak, as it tests only a sign, and our rule for telling a hop was settled after those runs.", "doubts": ["Some of these results are doubtful; see the notes after them."], "frame": "The wall lies in the xy plane, with the domain A above it and B below, and a step moves it upwards, so that B grows. From the non-polar parent, A's cations are shifted against its anions towards +x, and B's towards −x, and at a 90° wall both towards +z as well. A row is a line of atoms along x.", "meanings": "The binding energy is how far the lowest of the wall's places lies below the defect deep in the domain that it prefers. It's about zero or negative for a defect that repels the wall. It's counted from the named site, and another may be far lower even in a domain. The highest climb is the largest rise from any place to a later one as the wall passes, where steps beyond those calculated are taken to have the clean barrier.", "binding_energy_eV": {"r²SCAN+rVV10": 0.369, "r²SCAN": 0.325, "PBEsol": 0.33, "LDA": 0.38, "HSE06": 0.338}, "energy_deep_in_B_less_that_deep_in_A_eV": {"r²SCAN+rVV10": -0.013, "r²SCAN": -0.013, "PBEsol": -0.012, "LDA": -0.012, "HSE06": -0.013}, "clean_wall's_barrier_eV": {"r²SCAN+rVV10": 0.523, "r²SCAN": 0.56, "PBEsol": 0.463, "LDA": 0.377, "HSE06": 0.504}, "barrier_of_the_step_through_the_defect_upwards_and_downwards_eV": {"r²SCAN+rVV10": [0.022, 0.022], "r²SCAN": [0.059, 0.057], "PBEsol": [0.029, 0.029], "HSE06": [0.05, 0.048]}, "highest_climb_to_pass_the_defect_upwards_and_downwards_eV": {"r²SCAN+rVV10": [0.892, 0.905], "r²SCAN": [0.885, 0.898], "PBEsol": [0.794, 0.806], "LDA": [0.778, 0.79], "HSE06": [0.841, 0.854]}, "as_the_wall_passes": {"states": ["defect deep in A", "wall 7.6 Å below the defect", "top of band 1", "wall 2.5 Å below the defect", "top of band 2", "wall 2.5 Å above the defect", "top of band 3", "wall 7.5 Å above the defect", "defect deep in B"], "energies_eV": {"r²SCAN+rVV10": [0.0, -0.023, 0.392, -0.382, -0.359, -0.381, 0.393, -0.022, -0.013], "r²SCAN": [0.0, -0.023, 0.414, -0.338, -0.279, -0.337, 0.415, -0.025, -0.013], "PBEsol": [0.0, -0.021, 0.366, -0.343, -0.313, -0.342, 0.367, -0.02, -0.012], "LDA": [0.0, -0.022, 0.314, -0.391, -0.413, -0.392, 0.314, -0.018, -0.012], "HSE06": [0.0, -0.026, 0.359, -0.351, -0.301, -0.349, 0.36, -0.028, -0.013]}}, "in_r²SCAN+rVV10": {"clean_wall_energy_mJ_per_m2": 420, "single_domain": {"lattice_Å": {"a": 5.231, "b": 5.018, "c": 5.043}, "change_of_polarisation_as_the_wall_passes_by_Berry_phases_µC_per_cm2": 108.0}, "deep_in_A": {"a vacancy of O": {"distances_of_the_nearest_counter_ions_from_the_empty_site_Å": [2.3, 2.33, 2.37, 3.25]}, "furthest_move_of_a_host_atom": "O, by 0.35 Å"}, "deep_in_B": {"a vacancy of O": {"distances_of_the_nearest_counter_ions_from_the_empty_site_Å": [2.29, 2.33, 2.36, 3.25]}, "furthest_move_of_a_host_atom": "O, by 0.35 Å"}, "at_the_lowest_of_the_wall's_places": {"furthest_move_of_a_host_atom": "O, by 0.52 Å"}}, "from_the_last_filled_level_to_the_first_empty_one_on_the_k-mesh_deep_in_A_deep_in_B_and_at_the_lowest_place_eV": {"about": "The charged sheet bends the bands across this cell, which can narrow these by 1 eV or more, and in a squat cell its images can widen them. So they're neither the crystal's gap nor a lone defect's level.", "r²SCAN+rVV10": [3.26, 3.23, 3.75], "HSE06": [4.29, 4.27, 4.8], "with_the_walls_and_no_defect": {"r²SCAN+rVV10": 4.9, "HSE06": 6.05}}, "structure_in_r²SCAN+rVV10": {"about": "The atoms within 3.9 Å of the defect at the lowest of the wall's places, in Å from it.", "atoms": ["Hf 1.579 0.795 1.281", "Hf -1.267 0.945 -1.565", "O 0.192 -0.646 2.142", "O -2.205 -0.685 -0.169", "O -0.172 2.299 -0.216", "O 0.045 -0.665 -2.258", "O 2.265 -0.909 0.132", "Hf -1.158 -1.887 1.177", "O -0.047 -2.645 -0.282", "Hf 1.484 -1.876 -1.451", "O 2.346 1.609 -0.372", "O 0.196 1.957 2.291", "O 0.224 1.898 -2.687", "O -2.846 1.728 -0.413", "O -2.337 -0.402 2.486", "O -2.314 -0.179 -2.906", "O 2.709 -0.309 2.584", "O 2.669 -0.213 -2.698", "Hf -3.542 0.749 1.207", "Hf 1.330 3.313 -1.362", "Hf -1.128 0.988 3.575"]}, "notes_on_the_results": {"doubts": ["Band 2 passes a form that lies at least 8 meV below both its ends (26% of its height), which the values leave out."]}, "run_times": ["r²SCAN+rVV10 relaxation of the unit cell in our DFT code, with starts or steps proposed by the learned potential PET-MAD, and its Berry phases (12 atoms): 73 s on 8 vCPUs (AMD EPYC).", "r²SCAN+rVV10 relaxations and elastic bands of a clean wall in our DFT code, with starts or steps proposed by the learned potential PET-MAD (108 atoms): 2,751 s on 8 vCPUs (AMD EPYC).", "r²SCAN+rVV10 single points in our DFT code, with a search for lower electronic states (108 atoms): 905 s on 8 vCPUs (AMD EPYC).", "r²SCAN+rVV10 relaxations and elastic bands of the clean wall in the defect's cell, in our DFT code, with starts or steps proposed by the learned potential PET-MAD (432 atoms): 25,130 s on 32 vCPUs (AMD EPYC).", "r²SCAN+rVV10 relaxations of the defect with the wall at one place, in our DFT code, with starts or steps proposed by the learned potential PET-MAD, 6 runs (431 atoms): 1,290 to 2,330 s each on 32 vCPUs (AMD EPYC).", "r²SCAN+rVV10 relaxations in our DFT code, where the defect's forms at the wall's places differed, from each other's (431 atoms): 5,806 s on 32 vCPUs (AMD EPYC).", "a search by the learned potential PET-MAD for forms of the defect with one anion moved far, and r²SCAN+rVV10 relaxations in our DFT code of any low ones, 6 runs: 317 to 1,129 s each on 32 vCPUs (AMD EPYC, Intel Xeon).", "r²SCAN+rVV10 elastic bands of one step of the wall, in our DFT code, with starts or steps proposed by the learned potential PET-MAD, 3 runs (431 atoms): 7,764 to 10,399 s each on 32 vCPUs (AMD EPYC).", "r²SCAN+rVV10 single points in our DFT code, with a search for lower electronic states, 2 runs (431 to 432 atoms): 6,843 to 10,263 s each on 32 vCPUs (AMD EPYC).", "r²SCAN relaxation of the unit cell in our DFT code, with starts or steps proposed by the learned potential PET-MAD, and its Berry phases (12 atoms): 61 s on 8 vCPUs (AMD EPYC).", "r²SCAN single points in our DFT code, with a search for lower electronic states, 2 runs (431 to 432 atoms): 6,002 to 9,520 s each on 32 vCPUs (AMD EPYC).", "PBEsol relaxation of the unit cell in our DFT code, with starts or steps proposed by the learned potential PET-MAD, and its Berry phases (12 atoms): 63 s on 8 vCPUs (AMD EPYC).", "PBEsol single points in our DFT code, with a search for lower electronic states, 2 runs (431 to 432 atoms): 1,455 to 2,729 s each on 32 vCPUs (Intel Xeon).", "LDA relaxation of the unit cell in our DFT code, with starts or steps proposed by the learned potential PET-MAD, and its Berry phases (12 atoms): 55 s on 8 vCPUs (AMD EPYC).", "LDA single points in our DFT code, with a search for lower electronic states, 2 runs (431 to 432 atoms): 1,499 to 2,935 s each on 32 vCPUs (AMD EPYC).", "HSE06 relaxation of the unit cell in our DFT code, with starts or steps proposed by the learned potential PET-MAD (12 atoms): 63 s on 8 vCPUs (AMD EPYC).", "HSE06 single points in our DFT code, with a search for lower electronic states, 2 runs (431 to 432 atoms): 734 to 1,259 s each on one H200."]}